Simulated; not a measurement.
{"formula": "Hf3N4", "space_group": "I-43d", "property": "relaxed structure and ground state", "method": {"name": "LDA", "program": "dft", "in_general": "The crystal is relaxed with density functional theory in a plane-wave PAW code, using LDA, the local density approximation, with spin. DFT starts from a learned potential's guess (PET-MAD or PET-OMat) where that lies near the starting structure, and from the starting structure too where the guess goes far. A few collinear magnetic orders are tried wherever a moment survives, and the relaxation keeps the starting symmetry unless such an order lowers it. All this is at 0 K, for perfectly ordered crystals, without zero-point energy, spin–orbit coupling, a Hubbard U or long-range dispersion forces.", "caveats": ["Its PAW files were made for PBE, and in tests two programs' LDA formation energies typically differed by 0.01 eV per atom, and by 0.02 in oxides."]}, "values": {"volume_Å3_per_atom": 10.25, "density_g_per_cm3": 13.69, "formation_energy_eV_per_atom": -1.946, "band_gap_eV": 1.01, "least_direct_gap_eV": 1.01, "magnetic_order": "none"}, "structure": {"cell": {"a": 6.596}, "sites": [["Hf", "12a", 0.375, 0, 0.25], ["N", "16c", 0.0706, 0.0706, 0.0706]], "relaxed_in": "LDA", "starting_structure": "a measured one from the Crystallography Open Database", "before_relaxation": {"space_group": "I-43d", "cell": {"a": 6.701}, "sites": [["Hf", "12a", 0.375, 0, 0.25], ["N", "16c", 0.063, 0.063, 0.063]]}}, "measured": ["Measured at an unlisted temperature: a = 6.701 Å (Zerr et al., Nature Materials, 2003; COD 1533300). That crystal was made under high pressure. The relaxed volume is 4.6% smaller. In the measured cell, the relaxed fractional coordinates put every atom within 0.09 Å of its measured place."], "notes_on_the_results": {"notes": ["Relaxed Hf₃N₄: space group I-43d, 14 atoms in the primitive cell, 10.25 Å³ per atom, 13.69 g/cm³", "Neighbours: Hf has 8 N (4 at 2.19 and 4 at 2.38 Å) and 12 Hf (8 at 3.09 and 4 at 3.69 Å). N has 6 Hf (3 at 2.19 and 3 at 2.38 Å).", "Formation energy: −1.946 eV per atom, from hcp Hf (space group P6_3/mmc) and N₂ molecules.", "Magnetism: no moments survive from a start with parallel spins.", "Band gap (LDA): 1.01 eV, direct, at Γ."]}, "run_times": {"this_calculation": ["LDA single point, 2 runs (14 atoms): 7 s (4×4×4 k-mesh, spin-polarised) and 8 s (7×7×7 k-mesh) on 4 vCPUs (Intel Xeon).", "LDA relaxation (14 atoms, 5×5×5 k-mesh, 5 steps): 7 s on 4 vCPUs (Intel Xeon).", "LDA single point with band energies, 2 runs (14 atoms, 4×4×4 k-mesh): 5 s (bands at 2 k-points) and 10 s (bands at 29 k-points) on 4 vCPUs (Intel Xeon).", "Together these used 2.5 vCPU-minutes."]}}